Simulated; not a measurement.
{"formula": "MgInSn2", "space_group": "P4/mmm", "property": "orbital make-up of the electronic states", "method": {"name": "r²SCAN, with Löwdin's projections of the states", "program": "our DFT code", "known_error": "In our tests on 61 crystals, our DFT code and VASP agreed within 0.05 eV on a centre and 1 point on a share nine times in ten, but another choice of orbitals often changes a share by 10 to 60% of itself, and typically moves a centre by 0.1 eV, or by 0.3 for an early metal's d and 0.7 for a metal's p."}, "notes": ["Our DFT code projects the states on free atoms' orbitals, made orthogonal by Löwdin's method, and our own script averages over energy, so counts and shares are approximate.", "A shell's centre is the mean energy of the middle 80% of its filled states, over all its element's atoms, and its marks are the means around their 10% and 90% points. Its count includes its share of the bonds, so a formally empty shell has one too.", "Energies are from the Fermi level, and states are counted down to −17 eV. A shell may have gaps between its marks, so its centre is a mean and needn't be a level. Weight in a distant band can pull a mark far out, and the centre too.", "Densities of states are of both spins, and are converged to about 5%, except beside narrow peaks and in dips. Those at the Fermi level are averaged over about 0.1 eV, so beside a steep edge they take in its tail.", "The rest of the states lies in shells that aren't named, such as most elements' outer s, or in no orbital, as between the atoms. Most metals' empty p shells aren't projected on, so their neighbours' counts and shares take in part of that weight.", "These states are calculated without spin–orbit coupling, which would split In 5p and Sn 5p.", "The remaining notes are on the crystal's structure and ground state.", "r²SCAN puts grey tin, the reference for Sn, about 0.1 eV per atom too far below white tin, the metal (against the real difference in Mehl et al., arXiv:2010.07168). So a metal's formation energy can be about 0.1 eV too high for each Sn atom, as our fit to measured intermetallics also finds, with a wide scatter. That changes its energy above the hull only where elemental Sn is a competing phase."], "caution": "The crystal's structure or ground state is in some doubt; see the notes after the results.", "structure": {"cell": {"a": 4.764, "c": 4.422}, "sites": [["Mg", "1a", 0, 0, 0], ["In", "1c", 0.5, 0.5, 0], ["Sn", "2e", 0, 0.5, 0.5]], "relaxed_in": "r²SCAN", "starting_structure": "a calculated one from the Alexandria database"}, "values": {"filled_shells": {"In 5s": {"electrons_per_atom": 1.4, "centre_eV": -4.9, "lower_mark_eV": -9.2, "upper_mark_eV": -0.9}, "In 5p": {"electrons_per_atom": 2.0, "centre_eV": -4.05, "lower_mark_eV": -9.0, "upper_mark_eV": -0.8}, "Sn 5s": {"electrons_per_atom": 1.7, "centre_eV": -6.73, "lower_mark_eV": -9.8, "upper_mark_eV": -1.8}, "Sn 5p": {"electrons_per_atom": 2.7, "centre_eV": -3.17, "lower_mark_eV": -7.4, "upper_mark_eV": -0.6}}, "states_at_the_fermi_level_per_eV_per_atom": 0.45, "mean_states_per_eV_per_atom_in_ranges_from_the_fermi_level": {"−1.5 to 0 eV": 0.42, "−0.3 to 0 eV": 0.44, "0 to 0.3 eV": 0.45, "0 to 1.5 eV": 0.46}, "shares_at_the_fermi_level_percent": {"Sn 5p": 50, "In 5p": 16, "Sn 5s": 9, "In 5s": 9, "the rest": 16}, "states_at_the_fermi_level_per_eV_per_atom_of_its_element": {"In 5s": 0.17, "In 5p": 0.29, "Sn 5s": 0.083, "Sn 5p": 0.46}}, "ground_state": {"method": "r²SCAN", "program": "our DFT code", "energy_above_hull_meV_per_atom": 133, "magnetic_order": "none"}, "notes_on_the_results": {"notes": ["Within 1.5 eV of the Fermi level the density of states, per eV and atom and averaged over about 0.1 eV, is highest (0.54) at +0.90 eV. Within 1.5 eV of the Fermi level it is lowest (0.34) at the upper end of that range.", "The remaining notes are on the crystal's structure and ground state.", "Another structure of this formula, one from Alexandria in space group Cmmm, lies 15 meV per atom below the crystal."]}, "run_times": {"this_property": ["Our DFT code, r²SCAN single point with density of states (4 atoms, 8×8×8 k-mesh, 2,940-point k-mesh for the density of states): 39 s on 4 vCPUs (Intel Xeon)."]}}